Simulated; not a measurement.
{"formula": "C10H14CoN2O10P2", "space_group": "P2_1/c", "property": "Bader charges", "method": {"name": "r²SCAN+rVV10, with Bader's analysis of the density", "program": "our DFT code", "known_error": "In our tests on over 100 crystals, our DFT code's and VASP's mean charges of an element differed by 0.01 e in the median, and by about 0.3 e at most, in perchlorates, where our DFT code's match a calculation with all the electrons."}, "notes": ["Sites are numbered by element in the order of the structure's list, and are given only where an element's atoms differ by 0.05 e or more.", "A Bader charge is not an oxidation state: in a salt it's usually smaller, and in an alloy it also counts how the atoms share the space.", "Our own script averages the atoms' charges, and gives any maximum of the density on a bond between two like atoms of a non-metal or metalloid to those atoms.", "The remaining notes are on the crystal's structure and ground state.", "Without a U, the gap in r²SCAN+rVV10 of a compound with moments on an open d shell can be several times too narrow.", "r²SCAN+rVV10 can choose the wrong magnetic order, or give one to a crystal that really has none."], "caution": "The crystal's structure or ground state is in some doubt; see the notes after the results.", "structure": {"cell": {"a": 4.727, "b": 11.547, "c": 14.056, "beta": 98.7}, "sites": [["N", "4e", -0.0009, 0.0844, 0.1998], ["H", "4e", 0.1592, 0.0419, 0.719], ["H", "4e", 0.181, 0.0082, 0.4294], ["H", "4e", 0.4494, 0.6266, 0.5453], ["H", "4e", 0.4171, 0.6792, 0.9178], ["H", "4e", 0.4968, 0.5218, 0.6107], ["H", "4e", 0.4574, 0.6667, 0.0803], ["H", "4e", 0.5214, 0.2246, 0.7661], ["Co", "2a", 0, 0, 0], ["C", "4e", -0.0028, 0.0268, 0.2833], ["C", "4e", 0.1787, 0.175, 0.1926], ["C", "4e", 0.1874, 0.0565, 0.3639], ["C", "4e", 0.3754, 0.2045, 0.2723], ["C", "4e", 0.3841, 0.1447, 0.3584], ["P", "4e", 0.15, 0.2457, 0.0759], ["O", "4e", 0.1371, 0.6987, 0.9481], ["O", "4e", 0.1777, 0.5522, 0.378], ["O", "4e", 0.2292, 0.1548, 0.0069], ["O", "4e", 0.3458, 0.5766, 0.5848], ["O", "4e", 0.3819, 0.1571, 0.5946]], "relaxed_in": "r²SCAN+rVV10", "starting_structure": "a measured one from the Crystallography Open Database"}, "values": {"mean_charges_e": {"N": -0.74, "H": 0.35, "Co": 1.44, "C": 0.06, "P": 3.73, "O": -1.3}, "charges_of_unlike_sites_e": {"H1": 0.14, "H2": 0.13, "H3": 0.64, "H4": 0.68, "H5": 0.63, "H6": 0.13, "H7": 0.11, "C1": 0.42, "C2": -0.15, "C3": 0.03, "C4": 0.0, "C5": 0.0, "O1": -1.53, "O2": -0.7, "O3": -1.52, "O4": -1.24, "O5": -1.49}, "mean_basin_volumes_Å3": {"N": 9.8, "H": 4.1, "Co": 9.1, "C": 11.3, "P": 3.2, "O": 16.2}}, "ground_state": {"method": "r²SCAN+rVV10", "program": "our DFT code", "energy_above_hull_meV_per_atom": 280, "magnetic_order": "ferromagnetic", "kind_of_order_is_decided_in_this_method": false}, "notes_on_the_results": {"notes": ["The basins leave out 3% of the cell, where the density is under 0.001 electrons per bohr³.", "The remaining notes are on the crystal's structure and ground state.", "Its volume ends 6% smaller than in the measured structure from which it began. The calculation leaves out thermal and zero-point expansion.", "The magnetic order is undecided, since the lowest states are too close to rank with confidence.", "The gap depends on the order: in r²SCAN+rVV10 and on the same k-points, another state, with opposed spins and no net moment, has a gap that is 0.11 eV wider."]}, "run_times": {"this_property": ["Our DFT code, r²SCAN+rVV10 single point with Bader charges (78 atoms, 48 k-points, spin-polarised): 5.2 min on 16 vCPUs (Intel Xeon)."]}}